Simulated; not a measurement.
{"formula": "Ba2Al2O5", "space_group": "Imma", "property": "point defect", "of": {"defect": "interstitial Al"}, "method": {"name": "r²SCAN supercell at one k-point, searched from several starting structures in PBEsol, corrected for its size, and set against HSE06's band edges", "program": "VASP 6.6.1, with our DFT code for the band edges and the permittivity, and pydefect 0.10.1 for the correction", "known_error": "This sort of defect wasn't checked systematically, but donors' levels deeper than 0.1 eV were 0.4 eV from measured ones on average, and anion vacancies' 0.6 eV; formation energies were 0.5 eV off for Schottky and Frenkel pairs, nearly all in halides, and a like calculation of neutral oxygen vacancies was 0.8 eV off."}, "notes": ["Charges from +3 to +1 were calculated, in a supercell of 90 atoms whose images lie 11.7 Å apart. There, at one mean-value k-point, away from Γ, VASP relaxed eight defect structures with PBEsol, and then, with r²SCAN, the best at each charge that the defect held. A relaxation stops, often at its first step in the second functional, once it is predicted to gain under 4 meV more in the first or 8 meV in the second, and that gain is counted. One that runs out of steps may have up to 50 meV left. The size correction (after Kumagai and Oba) uses a static permittivity of 20 to 25 by axis.", "Only its likeliest places were calculated, so a lower one may have been missed.", "The remaining notes are on the crystal's structure and ground state.", "The gap in r²SCAN is typically 20 to 30% too narrow, by our tests."], "caution": "Some of these results are doubtful; see the notes after them.", "structure": {"cell": {"a": 5.687, "b": 14.811, "c": 5.812}, "sites": [["Ba", "8h", 0, 0.1184, 0.5072], ["Al", "4a", 0, 0, 0], ["Al", "4e", 0, 0.25, 0.0748], ["O", "4c", 0.25, 0.25, 0.25], ["O", "8g", 0.25, 0.0063, 0.25], ["O", "8h", 0, 0.1399, 0.9576]], "relaxed_in": "r²SCAN", "starting_structure": "a guess, made by putting other elements into a known structure and scaling its cell"}, "values": {"stable_charges": null, "transition_levels": null, "formation_energy_with_fermi_level_at_valence_band_top_eV": null, "formation_energy_with_fermi_level_in_mid_gap_eV": null}, "ground_state": {"method": "r²SCAN", "program": "our DFT code", "energy_above_hull_meV_per_atom": 141, "magnetic_order": "none"}, "notes_on_the_results": {"notes": ["The band edges are HSE06's, by our DFT code, 4.2 eV apart. Aligned by the mean electrostatic potential, HSE06's valence-band top lies 0.81 eV below r²SCAN's, and its conduction-band bottom 0.21 eV above r²SCAN's, whose gap is 3.14 eV with the supercell's settings. Unless it is said below, a deep level stays put while those edges move, so its depth changes by that edge's shift.", "The defect's levels aren't settled, since at a charge of +3, +2 and +1 the whole cell rearranged. Started from the same rearrangement, the perfect supercell falls by 1.04 eV in PBEsol, so at the search's rough settings the crystal itself isn't stable.", "These further numbers aren't settled. States at a charge of +3, +2 and +1 aren't counted, since the whole cell rearranged. If they are counted, then by r²SCAN's own states, at +3, +2 and +1, the charge is +3 throughout the gap, the uncounted state at a charge of +2 misses being stable by 1.16 eV and the uncounted state at a charge of +1 misses being stable by 0.08 eV. A rearranged cell's energy may include the 1.04 eV that the perfect supercell gains too. The formation energy in mid-gap is then −3.30 eV, under the conditions of growth that favour the defect most.", "The remaining notes are on the crystal's structure and ground state.", "The crystal's relaxation began in space group Ima2 with 18 atoms in the primitive cell, and ended within 0.03 Å of the higher symmetry of space group Imma."]}, "run_times": {"this_property": ["Our DFT code, r²SCAN single point (18 atoms, 36 k-points): 5 s on 4 vCPUs (AMD EPYC).", "Our DFT code, HSE06 single point with band energies (18 atoms, 32 k-points, bands at 1 k-point): 53 s on 16 vCPUs (AMD EPYC).", "Our DFT code, r²SCAN single point with band energies (18 atoms, 75 k-points, bands at 4 k-points): 8 s on 4 vCPUs (AMD EPYC).", "Our DFT code, r²SCAN DFPT Γ-point phonons, permittivity and Born charges with their ground state (18 atoms, 36 k-points, further k-points of its own for the field's response): 25 s on 16 vCPUs (AMD EPYC).", "pydefect, finite-size charge corrections, 20 runs: 2 to 3 s each on 4 vCPUs, summing to 44 s.", "Its runs, timed or not, include those on the perfect crystal, and any on an element, but not those behind its hull of competing phases."]}}